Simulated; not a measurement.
{"formula": "RbK4Cl5", "space_group": "C2/m", "property": "relaxed structure and formation energy", "method": {"name": "r²SCAN+rVV10", "program": "dft"}, "notes": ["A learned potential took the relaxation's first steps, and DFT finished it. No distortion of lower symmetry was looked for, except any that an order of spins or orbitals brings, so the crystal may be unstable against one.", "The hull is built from a list of measured and predicted phases of these elements, in the same method. Most of those were relaxed by a learned potential and then loosely by DFT, which in a few left the potential's cell as it was.", "A label such as K1 counts that element's sites, in the structure's order.", "The formation energy is relative to bcc Rb, bcc K and Cl₂ molecules.", "Our list of phases has no other structure of this formula, so none was compared.", "The gap of a halide in r²SCAN+rVV10 is typically 25 to 35% too narrow, by our tests."], "values": {"formation_energy_eV_per_atom": -2.283, "energy_above_hull_meV_per_atom": 4, "cohesive_energy_eV_per_atom": 3.39, "band_gap_eV": 5.74, "gap_is_direct": true, "least_direct_gap_eV": 5.74, "density_g_per_cm3": 2.23, "volume_Å3_per_atom": 31.22, "magnetic_order": "none", "dimensions_of_bonding": 3, "is_polar": false, "nearest_neighbours_Å": {"K–Cl": 3.1, "Rb–Cl": 3.21}, "neighbours": {"Rb": "6 Cl (2 at 3.21 and 4 at 3.23 Å) [RbCl₆ octahedron]", "K1": "6 Cl (2 at 3.10, 3 at 3.14 and 1 at 3.16 Å) [KCl₆ octahedron]", "K2": "6 Cl (1 at 3.10, 2 at 3.13 and 3 at 3.14 Å) [KCl₆ octahedron]", "Cl1": "6 K (4 at 3.13 and 2 at 3.14 Å)", "Cl2": "5 K (1 at 3.10 and 4 at 3.14 Å) and 1 Rb at 3.21 Å", "Cl3": "4 K (2 at 3.10, 1 at 3.14 and 1 at 3.16 Å) and 2 Rb at 3.23 Å"}, "lowest_mixture_of_other_formulas": [{"formula": "KCl", "space_group": "Fm-3m", "share_of_atoms": 0.8, "formation_energy_eV_per_atom": -2.288, "structure_is_from": "the Materials Project"}, {"formula": "RbCl", "space_group": "Pm-3m", "share_of_atoms": 0.2, "formation_energy_eV_per_atom": -2.282, "structure_is_from": "the Materials Project"}], "energy_above_that_mixture_meV_per_atom": 4}, "structure": {"cell": {"a": 14.774, "b": 4.449, "c": 10.917, "beta": 119.54}, "sites": [["Rb", "2a", 0, 0, 0], ["K", "4i", 0.2016, 0, 0.7966], ["K", "4i", 0.4019, 0, 0.5999], ["Cl", "2c", 0, 0, 0.5], ["Cl", "4i", 0.2024, 0, 0.3074], ["Cl", "4i", 0.3945, 0, 0.1047]], "relaxed_in": "r²SCAN+rVV10", "before_relaxation": {"source": "a calculated one from the Alexandria database", "space_group": "C2/m", "cell": {"a": 15.096, "b": 4.55, "c": 11.15, "beta": 119.48}, "sites": [["Rb", "2a", 0, 0, 0], ["K", "4i", 0.2009, 0, 0.7968], ["K", "4i", 0.4012, 0, 0.5992], ["Cl", "2c", 0, 0, 0.5], ["Cl", "4i", 0.2023, 0, 0.3066], ["Cl", "4i", 0.3954, 0, 0.1046]]}}, "notes_on_the_results": {"notes": ["The RbCl in the mixture lies 5 meV per atom below its usual form, which is in space group Fm-3m (COD 9009736).", "The relaxed crystal is itself among the listed phases, one from Alexandria.", "No moments survive from a start with parallel spins.", "The band gap is direct, at Γ."], "on_the_method": {"known_error": "On compounds with a large volume per atom in our tests, it missed measured formation enthalpies by 0.06 eV per atom and volumes by 1.7% on average. Its competing phases and elements may have used any of our builds. Put on one zero, their energies agreed within 0.13 meV per atom in nine of ten, but about one magnetic run in fifty ended in another state."}}, "run_times": {"relaxation_and_ground_state": ["r²SCAN+rVV10 single point, 2 runs (10 atoms): 10 s (30 k-points, spin-polarised) and 14 s (120 k-points) on 4 vCPUs (AMD EPYC).", "r²SCAN+rVV10 relaxation (10 atoms, 30 k-points, 4 steps): 8 s on 16 vCPUs (AMD EPYC).", "r²SCAN+rVV10 single point with band energies (10 atoms, 30 k-points, bands at 89 k-points): 7 s on 16 vCPUs (AMD EPYC).", "r²SCAN+rVV10 single point with band energies (10 atoms, 30 k-points, bands at 5 k-points): 7 s on 4 vCPUs (AMD EPYC).", "Together these used 6.1 vCPU-minutes."]}}